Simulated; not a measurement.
{"formula": "Mo2TeSe2S", "space_group": "P3m1", "property": "electric field gradients and quadrupole couplings", "method": {"name": "r²SCAN+rVV10", "program": "dft", "known_error": "In our tests on 74 crystals, 83 quadrupole couplings of various elements lay typically 10% from the measured ones, and within 25% four times in five, though small ones can be far off."}, "notes": ["The gradients are for atoms at rest. Vzz is the tensor's principal value of largest size. A coupling is the size of eQVzz/h, for the isotope's tabulated quadrupole moment Q (Stone, IAEA, INDC(NDS)-0833, 2021). A site's number counts its element's sites in the structure's order.", "Spin–orbit coupling is left out, which can move the gradients at and beside Te. In our tests it moved some heavy elements' by next to nothing, and Bi's in Bi₂Se₃ by over half."], "caution": "The crystal's structure or ground state is in some doubt; see the notes after the results.", "values": {"sites": {"Mo1": {"Vzz_1e21_V_per_m2": -9.43, "asymmetry": 0.0, "isotope": "95Mo", "quadrupole_coupling_size_MHz": 5.02, "highest_NQR_line_MHz": 1.51}, "Mo2": {"Vzz_1e21_V_per_m2": -7.42, "asymmetry": 0.0, "isotope": "95Mo", "quadrupole_coupling_size_MHz": 3.95, "highest_NQR_line_MHz": 1.18}, "Mo3": {"Vzz_1e21_V_per_m2": -7.44, "asymmetry": 0.0, "isotope": "95Mo", "quadrupole_coupling_size_MHz": 3.96, "highest_NQR_line_MHz": 1.19}, "Mo4": {"Vzz_1e21_V_per_m2": -2.27, "asymmetry": 0.0, "isotope": "95Mo", "quadrupole_coupling_size_MHz": 1.21, "highest_NQR_line_MHz": 0.363}, "Te1": {"Vzz_1e21_V_per_m2": -19.6, "asymmetry": 0.0}, "Te2": {"Vzz_1e21_V_per_m2": -19.9, "asymmetry": 0.0}, "Se1": {"Vzz_1e21_V_per_m2": -10.8, "asymmetry": 0.0}, "Se2": {"Vzz_1e21_V_per_m2": -10.6, "asymmetry": 0.0}, "Se3": {"Vzz_1e21_V_per_m2": -10.7, "asymmetry": 0.0}, "Se4": {"Vzz_1e21_V_per_m2": -10.3, "asymmetry": 0.0}, "S1": {"Vzz_1e21_V_per_m2": -6.18, "asymmetry": 0.0, "Vzz_axis": "along c", "isotope": "33S", "quadrupole_coupling_size_MHz": 10.4, "highest_NQR_line_MHz": 5.19}, "S2": {"Vzz_1e21_V_per_m2": -5.98, "asymmetry": 0.0, "Vzz_axis": "along c", "isotope": "33S", "quadrupole_coupling_size_MHz": 10.0, "highest_NQR_line_MHz": 5.02}}}, "structure": {"cell": {"a": 3.324, "c": 26.439}, "sites": [["Mo", "1a", 0, 0, 0], ["Mo", "1a", 0, 0, 0.4855], ["Mo", "1b", "1/3", "2/3", 0.2386], ["Mo", "1b", "1/3", "2/3", 0.7473], ["Te", "1a", 0, 0, 0.6761], ["Te", "1a", 0, 0, 0.8185], ["Se", "1a", 0, 0, 0.1761], ["Se", "1a", 0, 0, 0.301], ["Se", "1b", "1/3", "2/3", 0.423], ["Se", "1b", "1/3", "2/3", 0.548], ["S", "1b", "1/3", "2/3", 0.0571], ["S", "1b", "1/3", "2/3", 0.9429]], "relaxed_in": "r²SCAN+rVV10", "starting_structure": "a calculated one from the Alexandria database"}, "ground_state": {"method": "r²SCAN+rVV10", "program": "dft", "energy_above_hull_meV_per_atom": 43, "magnetic_order": "none"}, "notes_on_the_results": {"notes": ["By Löwdin's projections, S1's p orbital along the axis of Vzz holds 1.56 electrons, and the two across it 1.40 each on average; S2's p orbital along the axis of Vzz holds 1.56 electrons, and the two across it 1.40 each on average. These counts move charge from anions to cations, so they compare only between sites with like neighbours, and to about 0.03 electron. In our tests an imbalance of under 0.2 electron followed the gradient poorly.", "At Mo1, Mo2, Mo3, Mo4, Te1, Te2, Se1, Se2, Se3 and Se4, a coarser mesh of k-points may change the gradient by up to a quarter, or by 0.04 × 10²¹ V/m² where it is small.", "The remaining notes are on the crystal's structure and ground state.", "The crystal's relaxation moved far from the starting structure.", "The ground state's bands, in r²SCAN+rVV10, touch or overlap only slightly, and that functional can close a real gap."]}, "run_times": {"this_property": ["r²SCAN+rVV10 single point with electric field gradients, 2 runs (12 atoms): 23 s (441 k-points) and 39 s (900 k-points) on 16 vCPUs (AMD EPYC).", "r²SCAN+rVV10 single point (12 atoms, 441 k-points): 46 s on 16 vCPUs (AMD EPYC).", "Together these used 29 vCPU-minutes."]}}